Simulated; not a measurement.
{"material": "amorphous SiO₂/largely crystalline HfO₂ with an oxide layer of 75% Sr and 25% Sc", "family": "dipole layers between amorphous silica and largely crystalline hafnia", "design": {"dopant": "Sc", "codopant": "Sr", "share": 75}, "added_cations_1e14_per_cm2": {"Sc": 1.81, "Sr": 5.44}, "method": "Learned potentials made this structure. NEP89 quenched the two films, and PET-MAD relaxed them, and then, with every mass set to 25 u, melted the middle of the stack at 5000 K, held it at 3200 K for 4.5 ps, cooled it to 1400 K in 9 ps and then to 100 K, and relaxed it. r²SCAN at 500 eV (PAW, Γ point, dipole correction) then relaxed it for up to 12 steps, towards 0.12 eV/Å. Atoms tagged 0 stayed where the potentials put them, and those tagged 2 moved as one body. The undoped stacks' and crystalline oxides' values were calculated beforehand in the DFT code, with the same PAW files. A threshold shift is the vacuum step of a blank, which is the same stack with a layer of HfO₂, less this stack's.", "check_against_measurements": "This method missed its check: for six elements, differences between mean shifts were 0.32 V off, where 0.25 was allowed and predicting no change gives 0.44. That supports a large change's direction, and not its size. The other quantities are unchecked. Measured with Sc alone, in other stacks: −0.05 V for a whole film of its oxide, with fixed charge taken out (Adachi et al., ECS Transactions 11(4), 157, 2007). Measured with Sr alone, in other stacks: the most negative of five caps of unknown dose (Kirsch et al., Applied Physics Letters, 2008), whose shifts were 0.25 to 0.6 V in size (Sivasubramani et al., VLSI Symposium 2007).", "limits": "There is no silicon channel, gate metal or fixed charge, and the layer was put at the interface by hand. The potentials have no explicit long-range electrostatics. PET-MAD's energies favour large dipoles more than r²SCAN's do, so it probably exaggerates differences between layers. The slab's free faces can set its gap. The melt's height is fixed by an assumed volume for each oxide, which the added thickness mostly repeats.", "note": "This is one small glass. Its step scatters from glass to glass by 0.6 to 1.2 V, depending on the layer, so only the mean of many is a prediction. A state's shares are as the DFT code divides it among the atoms, and another division would give other shares.", "zero_of_the_shifts": "The blank only adds HfO₂ to HfO₂, which should shift nothing, yet its vacuum step lies 0.26 ± 0.05 V from that of the stack with no layer, for an unknown cause. So the zero of these shifts is unsure by about that much, and those from the blank were mostly more negative than the measured ones.", "threshold_shift_of_all_cells_V": {"mean": -0.955, "standard_error": 0.077, "cells": 127, "mean_from_the_stack_with_no_layer": -0.691}, "r2SCAN": {"vacuum_step_hafnia_less_silica_eV": -1.476, "slab_gap_eV": 3.924, "highest_filled_state_shares": {"Si": 0.04, "O": 0.95, "Hf": 0.0, "Sc": 0.0, "Sr": 0.01}, "lowest_empty_state_shares": {"Si": 0.0, "O": 0.39, "Hf": 0.61, "Sc": 0.0, "Sr": 0.0}, "threshold_shift_V": 0.084, "largest_force_left_eV_per_angstrom": 0.088, "dopants": {"Sc": {"effective_coordination_number": 4.3, "oxygen_bond_angstrom": 2.003, "share_of_its_oxygens_on_Si": 0.38, "share_of_its_oxygens_on_Hf": 0.5}, "Sr": {"effective_coordination_number": 5.61, "oxygen_bond_angstrom": 2.524, "share_of_its_oxygens_on_Si": 0.56, "share_of_its_oxygens_on_Hf": 0.41}}, "Si_O_Si_bridges": 43, "oxygens_on_one_Si": 10, "O_O_bonds": 0}, "structure_from_the_learned_potentials": {"cell_angstrom": [10.5, 10.5, 29.0], "elements": "Si O O O O O O O O O Si Si O Si O O O O O Si O O Si Si Si O O Si O O O O O Si Si Si Si O O O Si O Si O O Si O Si O O O O O O O Si Si O O Si O Si Si O O Si O O O O O Si Hf Hf O Hf Hf O O O Hf O Hf O O O O O O O O O O O Hf Hf O O O O O O O O O O O Hf O O O Hf O Hf Hf O Hf O O Hf O Hf Hf O O Hf O O Hf O O Hf Hf O Hf O O O Hf O Hf O O Hf O O O O O O Sc Sr Sr Sc Sr O Sr O O Sr Sr", "tags": "01001000000011111010000110011010001111010101011010101011001001100001111011121212221222222221112211222112122112121211121212221112211121211112122111111111111111111", "positions_angstrom": [[1.001, 0.464, 6.309], [0.667, 9.319, 10.085], [0.733, 9.462, 5.682], [10.414, 1.648, 5.967], [3.153, 6.411, 13.559], [9.079, 9.995, 8.646], [3.467, 5.588, 7.521], [7.79, 6.24, 5.321], [2.524, 7.428, 5.696], [0.857, 7.606, 7.634], [3.625, 1.691, 6.772], [9.263, 5.832, 5.903], [0.743, 4.383, 14.643], [4.145, 8.244, 10.338], [6.894, 2.826, 13.044], [7.245, 4.982, 11.787], [8.844, 6.983, 11.442], [1.061, 4.887, 7.87], [3.557, 3.776, 15.709], [0.24, 6.236, 8.263], [2.949, 3.075, 7.259], [9.174, 3.035, 8.0], [0.988, 7.881, 6.031], [8.759, 5.377, 11.25], [3.712, 3.0, 10.802], [4.939, 6.402, 5.372], [7.831, 2.153, 5.943], [7.083, 3.756, 14.489], [0.368, 6.568, 9.84], [4.55, 7.909, 7.453], [4.707, 1.866, 10.127], [6.599, 3.22, 8.0], [0.977, 0.293, 7.914], [2.572, 4.368, 8.133], [10.029, 3.802, 13.699], [10.498, 0.07, 9.193], [1.231, 7.846, 10.38], [7.527, 9.08, 10.535], [10.41, 6.859, 5.311], [2.738, 7.711, 9.764], [3.802, 6.824, 6.488], [7.311, 2.716, 10.379], [9.294, 2.764, 6.377], [8.61, 4.751, 9.726], [5.089, 1.95, 6.105], [8.224, 8.482, 11.939], [3.02, 3.999, 9.658], [7.906, 3.385, 8.977], [6.715, 2.547, 15.501], [3.947, 0.714, 8.006], [3.964, 8.192, 11.98], [9.305, 6.053, 7.528], [10.4, 1.302, 10.145], [6.349, 5.993, 7.483], [2.706, 2.397, 11.841], [6.564, 3.499, 11.594], [7.565, 9.588, 8.976], [6.233, 4.165, 5.546], [1.37, 7.724, 11.992], [6.339, 5.727, 5.876], [6.504, 0.295, 8.751], [4.957, 0.566, 9.232], [2.66, 7.821, 12.97], [2.498, 0.951, 5.861], [7.126, 8.416, 7.957], [6.422, 2.822, 6.413], [9.533, 4.225, 5.651], [9.229, 9.577, 12.57], [5.379, 7.292, 9.78], [4.987, 3.907, 11.464], [4.468, 9.772, 10.054], [5.906, 7.376, 8.188], [1.679, 2.77, 19.529], [10.319, 0.188, 18.349], [5.144, 9.302, 18.006], [8.747, 6.962, 23.26], [5.193, 7.957, 19.504], [1.743, 8.216, 21.676], [8.846, 9.232, 18.04], [1.746, 0.241, 21.871], [3.496, 9.628, 22.16], [5.246, 8.216, 21.678], [6.923, 5.354, 18.417], [10.499, 5.812, 23.684], [3.496, 3.005, 23.631], [8.746, 5.489, 21.874], [10.496, 8.252, 23.633], [5.244, 2.966, 21.675], [6.992, 3.004, 23.63], [6.995, 8.254, 23.636], [3.497, 0.565, 23.684], [3.724, 0.971, 16.422], [3.528, 4.15, 19.982], [5.628, 1.393, 18.277], [3.496, 4.377, 22.16], [10.496, 9.627, 22.162], [1.996, 9.082, 17.857], [5.263, 6.506, 17.982], [10.497, 3.004, 23.629], [6.995, 0.565, 23.689], [1.746, 2.967, 21.675], [8.199, 6.724, 17.729], [0.084, 9.454, 19.994], [3.497, 5.814, 23.687], [3.503, 9.325, 20.034], [8.745, 8.216, 21.678], [5.248, 0.241, 21.87], [1.28, 8.701, 15.928], [5.182, 3.988, 17.949], [5.245, 5.491, 21.871], [2.301, 8.873, 14.151], [6.996, 9.627, 22.164], [0.056, 6.962, 19.259], [1.748, 6.961, 23.258], [5.082, 2.812, 19.637], [1.631, 1.213, 18.086], [7.029, 10.345, 17.907], [8.745, 0.24, 21.875], [6.967, 9.28, 19.887], [5.247, 1.712, 23.258], [6.942, 3.848, 20.012], [8.746, 1.712, 23.26], [5.246, 6.962, 23.26], [6.994, 5.815, 23.684], [3.469, 1.592, 19.717], [3.536, 0.155, 18.243], [10.466, 1.65, 19.803], [10.497, 0.564, 23.685], [1.747, 1.714, 23.258], [0.005, 4.121, 20.024], [3.259, 6.785, 19.466], [1.689, 8.044, 19.606], [6.995, 4.378, 22.16], [0.266, 10.381, 16.207], [10.497, 4.378, 22.159], [6.261, 5.099, 14.651], [2.437, 6.38, 16.64], [6.964, 6.68, 19.941], [8.696, 7.846, 19.465], [1.749, 5.492, 21.868], [8.896, 2.952, 19.542], [3.492, 8.255, 23.63], [8.745, 2.966, 21.676], [3.482, 5.332, 18.062], [8.505, 4.101, 17.98], [10.23, 2.195, 13.666], [10.393, 7.452, 15.729], [8.523, 1.27, 18.323], [8.678, 4.113, 14.585], [1.861, 3.995, 17.943], [2.508, 5.242, 15.0], [5.532, 6.362, 12.764], [8.002, 7.794, 15.458], [4.969, 2.536, 16.407], [1.615, 2.082, 15.772], [9.806, 4.567, 12.236], [8.166, 0.708, 14.123], [7.223, 10.028, 16.028], [7.142, 8.107, 13.09], [10.377, 5.489, 17.27], [0.909, 0.728, 12.083]]}, "structure_after_r2SCAN": {"cell_angstrom": [10.5, 10.5, 29.0], "elements": "Si O O O O O O O O O Si Si O Si O O O O O Si O O Si Si Si O O Si O O O O O Si Si Si Si O O O Si O Si O O Si O Si O O O O O O O Si Si O O Si O Si Si O O Si O O O O O Si Hf Hf O Hf Hf O O O Hf O Hf O O O O O O O O O O O Hf Hf O O O O O O O O O O O Hf O O O Hf O Hf Hf O Hf O O Hf O Hf Hf O O Hf O O Hf O O Hf Hf O Hf O O O Hf O Hf O O Hf O O O O O O Sc Sr Sr Sc Sr O Sr O O Sr Sr", "tags": "01001000000011111010000110011010001111010101011010101011001001100001111011121212221222222221112211222112122112121211121212221112211121211112122111111111111111111", "positions_angstrom": [[1.001, 0.464, 6.309], [0.667, 9.321, 10.062], [0.733, 9.462, 5.682], [10.414, 1.648, 5.967], [3.09, 6.33, 13.459], [9.079, 9.995, 8.646], [3.467, 5.588, 7.521], [7.79, 6.24, 5.321], [2.524, 7.428, 5.696], [0.857, 7.606, 7.634], [3.625, 1.691, 6.772], [9.263, 5.832, 5.903], [0.598, 4.155, 14.482], [4.138, 8.237, 10.315], [6.799, 2.722, 12.97], [7.185, 4.925, 11.759], [8.814, 6.915, 11.393], [1.061, 4.887, 7.87], [3.363, 3.407, 15.432], [0.24, 6.236, 8.263], [2.949, 3.075, 7.259], [9.174, 3.035, 8.0], [0.988, 7.881, 6.031], [8.687, 5.325, 11.214], [3.669, 2.978, 10.792], [4.939, 6.402, 5.372], [7.831, 2.153, 5.943], [6.951, 3.595, 14.43], [0.352, 6.564, 9.827], [4.55, 7.909, 7.453], [4.682, 1.846, 10.14], [6.599, 3.22, 8.0], [0.977, 0.293, 7.914], [2.572, 4.368, 8.133], [9.865, 3.62, 13.567], [10.49, 0.074, 9.181], [1.226, 7.843, 10.323], [7.52, 9.058, 10.513], [10.41, 6.859, 5.311], [2.735, 7.718, 9.715], [3.802, 6.824, 6.488], [7.31, 2.684, 10.354], [9.294, 2.764, 6.377], [8.545, 4.763, 9.68], [5.089, 1.95, 6.105], [8.183, 8.395, 11.89], [2.985, 3.988, 9.662], [7.906, 3.385, 8.977], [6.542, 2.366, 15.394], [3.947, 0.714, 8.006], [3.924, 8.171, 11.952], [9.305, 6.053, 7.528], [10.38, 1.299, 10.139], [6.349, 5.993, 7.483], [2.67, 2.391, 11.854], [6.512, 3.44, 11.546], [7.565, 9.588, 8.976], [6.233, 4.165, 5.546], [1.338, 7.668, 11.921], [6.339, 5.727, 5.876], [6.504, 0.295, 8.751], [4.957, 0.559, 9.228], [2.613, 7.754, 12.902], [2.498, 0.951, 5.861], [7.126, 8.416, 7.957], [6.422, 2.822, 6.413], [9.533, 4.225, 5.651], [9.214, 9.43, 12.562], [5.371, 7.275, 9.775], [4.941, 3.894, 11.434], [4.473, 9.762, 10.048], [5.906, 7.376, 8.188], [1.287, 2.28, 19.209], [9.897, -0.263, 18.058], [4.742, 8.821, 17.687], [8.347, 6.435, 22.923], [4.795, 7.457, 19.167], [1.344, 7.689, 21.339], [8.442, 8.764, 17.694], [1.347, -0.286, 21.533], [3.096, 9.101, 21.822], [4.846, 7.689, 21.341], [6.564, 4.88, 18.058], [10.099, 5.285, 23.346], [3.096, 2.478, 23.294], [8.346, 4.962, 21.537], [10.096, 7.725, 23.295], [4.845, 2.438, 21.337], [6.592, 2.477, 23.293], [6.596, 7.727, 23.298], [3.098, 0.038, 23.347], [3.353, 0.584, 16.142], [3.128, 3.654, 19.655], [5.246, 0.918, 17.977], [3.096, 3.85, 21.822], [10.096, 9.1, 21.825], [1.539, 8.649, 17.504], [4.885, 6.021, 17.665], [10.097, 2.477, 23.292], [6.595, 0.038, 23.352], [1.347, 2.44, 21.337], [7.845, 6.26, 17.4], [-0.332, 8.948, 19.662], [3.097, 5.287, 23.35], [3.09, 8.837, 19.689], [8.345, 7.689, 21.341], [4.848, -0.286, 21.533], [0.848, 8.504, 15.588], [4.82, 3.501, 17.643], [4.845, 4.964, 21.534], [2.172, 8.79, 14.059], [6.596, 9.1, 21.827], [-0.32, 6.474, 18.9], [1.348, 6.434, 22.921], [4.696, 2.337, 19.313], [1.237, 0.719, 17.795], [6.615, 9.887, 17.634], [8.345, -0.287, 21.538], [6.571, 8.778, 19.568], [4.847, 1.185, 22.921], [6.559, 3.37, 19.673], [8.346, 1.185, 22.922], [4.846, 6.435, 22.923], [6.595, 5.288, 23.347], [3.088, 1.11, 19.396], [3.148, -0.302, 17.925], [10.066, 1.167, 19.49], [10.097, 0.038, 23.348], [1.347, 1.187, 22.92], [-0.365, 3.625, 19.704], [2.866, 6.304, 19.134], [1.296, 7.557, 19.259], [6.595, 3.851, 21.822], [-0.26, 10.116, 15.872], [10.097, 3.85, 21.822], [6.18, 4.978, 14.599], [2.13, 5.877, 16.362], [6.599, 6.182, 19.597], [8.323, 7.356, 19.123], [1.349, 4.965, 21.531], [8.506, 2.495, 19.211], [3.092, 7.728, 23.292], [8.345, 2.439, 21.339], [3.124, 4.83, 17.746], [8.176, 3.652, 17.654], [10.043, 2.018, 13.52], [10.094, 7.138, 15.389], [8.097, 0.805, 18.054], [8.56, 3.944, 14.524], [1.488, 3.471, 17.595], [2.404, 4.92, 14.677], [5.428, 6.261, 12.668], [7.696, 7.464, 15.27], [4.703, 2.083, 16.096], [1.326, 1.838, 15.601], [9.708, 4.449, 12.154], [8.1, 0.462, 14.141], [6.784, 9.704, 15.751], [7.03, 8.002, 12.952], [10.047, 5.071, 16.822], [0.888, 0.639, 12.042]]}, "run_times": ["melt and quench of 2 cells with the learned potential PET-MAD, 64 runs (161 atoms): 1,983 to 5,101 s each on 4 vCPUs (AMD EPYC, Intel Xeon).", "r²SCAN relaxation, 127 runs (161 atoms): 94 to 748 s each on 16 vCPUs (AMD EPYC, Intel Xeon).", "HSE06 single point, 4 runs (161 atoms): 388 to 964 s each on 16 vCPUs (AMD EPYC, Intel Xeon)."]}